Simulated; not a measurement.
{"formula": "CuMg2InS4", "space_group": "I-42m", "property": "surface energy and band edges", "of": {"face": "(0 0 1)", "terminations": ["CuIn, with 2 S at 1.37 Å beneath it as cut", "2 S, with 2 Mg at 1.43 Å beneath it as cut"]}, "method": {"name": "r²SCAN on a slab", "program": "dft"}, "notes": ["Those differ slightly, which adds to the error of any difference between the runs, and can by itself fail a check.", "The cut breaks 6.4 Cu–S (2.33 Å) and 6.4 In–S (2.48 Å) bonds per nm², for the two new faces together.", "The slab's two sides differ, so its energy and stress are their means, and any pair of numbers is in the order of the terminations.", "The slab is bare and stoichiometric. A learned potential (PET-OMat) chose its cut.", "The remaining notes are on the crystal's structure and ground state.", "r²SCAN puts Cu's and Ag's filled d levels too high, so such a compound's gap is typically 0.6 to 1.1 eV too narrow, and can close."], "caution": "Some of these results are doubtful; see the notes after them.", "structure": {"cell": {"a": 5.609, "c": 11.159}, "sites": [["Cu", "2a", 0, 0, 0], ["Mg", "4d", 0, 0.5, 0.25], ["In", "2b", 0, 0, 0.5], ["S", "8i", 0.2385, 0.2385, 0.1223]], "relaxed_in": "r²SCAN", "starting_structure": "a calculated one, made by putting other elements into a structure from the Materials Project or the Crystallography Open Database and relaxing it with the learned potential PET-OMat", "slab": {"atoms": 32, "thickness_A": 22.3, "surface_cell": {"a": 5.61, "b": 5.61, "gamma": 90.0}}}, "values": {"mean_surface_energy_J_per_m2": null, "ionisation_energy_eV": null, "electron_affinity_eV": null}, "ground_state": {"method": "r²SCAN", "program": "dft", "energy_above_hull_meV_per_atom": 28, "magnetic_order": "none"}, "notes_on_the_results": {"notes": ["As cut, the slab has an electric field inside, from a polar cut or from charge that passes between its sides, and it wasn't relaxed. Another termination of this face needn't have one. Such a field tilts a slab's levels, and makes its energy depend on its thickness. So its figures are unreliable, and none is given as a value."], "on_the_method": {"known_error": "None applies, since it gives no value."}}, "run_times": {"this_property": ["The learned potential PET-OMat, first guess at the structure, which DFT may not use (8 atoms): 10 s on 4 vCPUs (AMD EPYC).", "The learned potential PET-OMat, screening and relaxations of candidate slabs, 3 runs (at most 128 atoms): from 59 s (1 face) to 8.1 min (13 faces) on 16 vCPUs (AMD EPYC), summing to 11 min.", "r²SCAN single point, 9 runs: from 19 s (40 atoms, 9 k-points, cell with vacuum) to 2.5 min (64 atoms, 49 k-points, cell with vacuum) on 16 vCPUs (AMD EPYC), summing to 7.5 min.", "r²SCAN single point, 9 runs: from 9 s (8 atoms, 63 k-points) to 77 s (8 atoms, 1,200 k-points) on 4 vCPUs (AMD EPYC), summing to 4.7 min.", "r²SCAN relaxation in a fixed cell, 5 runs (cell with vacuum): from 19 s (24 atoms, 9 k-points, 5 steps) to 51 s (64 atoms, 6 k-points, 5 steps) on 16 vCPUs (AMD EPYC), summing to 2.7 min.", "r²SCAN single point with band energies, 2 runs (cell with vacuum): 42 s (40 atoms, 9 k-points, bands at 13 k-points) and 2.2 min (64 atoms, 8 k-points, bands at 18 k-points) on 16 vCPUs (AMD EPYC).", "r²SCAN single point with band energies (8 atoms, 75 k-points, bands at 1 k-point): 7 s on 4 vCPUs (AMD EPYC).", "HSE06 single point (8 atoms, 75 k-points): 13 s on 16 vCPUs (Intel Xeon Platinum 8175M).", "HSE06 single point, 3 runs (cell with vacuum): from 3.5 min (24 atoms, 4 k-points) to 17 min (48 atoms, 4 k-points) on 16 vCPUs (AMD EPYC), summing to 31 min.", "r²SCAN relaxation in a fixed cell, 2 runs (9 k-points, cell with vacuum): 3.2 min (48 atoms, 5 steps) and 9.9 min (64 atoms, 8 steps) on 16 vCPUs (AMD EPYC).", "r²SCAN single point, 2 runs (9 k-points, cell with vacuum): 44 s (48 atoms) and 2.4 min (64 atoms) on 16 vCPUs (AMD EPYC).", "r²SCAN single point (48 atoms, 4 k-points, cell with vacuum): 97 s on 4 vCPUs (AMD EPYC).", "r²SCAN single point with band energies (64 atoms, 9 k-points, bands at 16 k-points, cell with vacuum): 5.2 min on 16 vCPUs (AMD EPYC).", "Together these used 21 vCPU-hours.", "These runs were for 5 cuts of its faces together."]}}